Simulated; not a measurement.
{"material": "amorphous Ti₀.₈Y₀.₂O₁.₉ on monolayer WSe₂", "family": "amorphous insulators on monolayer channels", "design": {"channel": "WSe2", "host": "Ti", "guest": "Y", "share": 0.2, "nitrogen": 0}, "what": "one periodic stack of amorphous Ti₀.₈Y₀.₂O₁.₉ and monolayer WSe₂, with two interfaces", "formula": "Ti32W12Y8H8O80Se24", "method": "A stack is periodic, with one perfect trigonal prismatic sheet of 12 formula units between the two faces of a film of the insulator. The film was melted and quenched alone by the learned potential PET-MAD, with every mass set to 25 u, and four hydrogens on each face, which extra anions balance (two H₂O in an oxide). Restraints kept it within 21 Å, the anions apart, and each hydrogen on an anion near its face. That potential, with D3's dispersion, laid the sheet on the film and set the stack's height. Then r²SCAN+rVV10 relaxed its atoms for up to about eight steps at Γ, and r²SCAN at one other k-point lined up the sheet and the film's middle by the potentials at their atoms. The insulator's edges are medians over 6 cells of the glass alone, which PET-MAD quenched and r²SCAN relaxed. They are from PBE0 with 1/ε∞ of exact exchange, in one snapshot of PET-MAD's zero-point and 300 K vibrations. The sheet is cut from the 2H crystal, as r²SCAN+rVV10 relaxes that. Its edges are the free sheet's in HSE06, each moved as spin–orbit coupling moves r²SCAN's. The code is our DFT code, but for the crystal, the spin–orbit shifts and the glass's ε∞, which are VASP's.", "check_against_measurements": {"summary": "This method failed its check, against 20 barriers for holes by photoemission on MoS₂ and WS₂ of one or more layers. A change of insulator was 1.31 eV off (root mean square), where 0.5 was allowed and predicting no change gives 1.28. The values were 1.0 eV off, and the worst, one each of TiO₂ and ZnO, 2.5 eV. Three changes of channel on silica were 0.95 eV off, against 0.57. Six conduction edges by internal photoemission were from 0.4 eV too low to 1.4 eV too high. These figures are from before hydrogen was tethered to the anions in the melt. The channel's gap, which the barrier for electrons subtracts, is unchecked, as are the density, the permittivity and the bonds.", "properties": {}}, "caveats": ["The barriers rest on the dipoles of the film's faces, which the potential and the assumed amount of hydrogen set, and the standard errors leave that out. The potential feels no long-range field, and nothing keeps a film unpolarised. So a stack's barriers are for the film's middle, between faces whose own can differ by 2 eV. An insulator that is grown on a sheet may meet it quite differently, and its screening of the sheet's gap isn't included.", "A stack has a gap if r²SCAN gives it over 0.3 eV at its one k-point. The others are averaged in, and the mean is unsound if they are the majority.", "By our own rule, a cell is partly crystallised if its cations' strongest Bragg peak is over half a perfect crystal's. Glassy ones have 0.15 to 0.4 of it, and some lie between.", "The hybrid's gaps of these glasses can miss those of real films by about 2 eV either way. Silica's is 9.9 eV against a measured 8.9 (Afanas'ev and Stesmans, 2000).", "The quick quench leaves defects in some films, such as molecules of water, or silicon with under four anions."], "this_stack": {"electron_barrier_ev": -0.008, "hole_barrier_ev": 3.172, "r2scan_gap_at_one_k_point_ev": 1.163}, "mean_of_all_stacks": {"electron_barrier_ev": 0.251, "hole_barrier_ev": 2.912, "percent_with_a_gap": 100.0}, "partly_crystallised": false, "strongest_bragg_peak_of_the_cations": 0.319, "closest_pair_across_without_hydrogen": {"atoms": "Se–O", "angstrom": 3.0}, "hydrogens_on_no_anion": 0, "oxygens_with_two_or_more_hydrogens": 0, "quench_ps": 13.8, "structure_from_learned_potential": {"lattice_angstrom": [[11.424, 0.0, 0.0], [-5.712, 9.894, 0.0], [0.0, 0.0, 22.972]], "sites_fractional": [["W", 0.2001, 0.6865, 0.0828], ["Se", 0.8649, 0.3502, 0.0115], ["Se", 0.8672, 0.3543, 0.1556], ["W", 0.3664, 0.0193, 0.0835], ["Se", 0.0339, 0.6861, 0.0097], ["Se", 0.0326, 0.6863, 0.1545], ["W", 0.2001, 0.1872, 0.0832], ["Se", 0.8668, 0.8543, 0.0101], ["Se", 0.8687, 0.8561, 0.153], ["W", 0.3667, 0.5198, 0.0835], ["Se", 0.0344, 0.188, 0.0102], ["Se", 0.033, 0.1873, 0.1553], ["W", 0.5326, 0.8527, 0.0833], ["Se", 0.2007, 0.5196, 0.0109], ["Se", 0.1995, 0.5201, 0.1556], ["W", 0.5325, 0.3531, 0.0837], ["Se", 0.2016, 0.0214, 0.0106], ["Se", 0.1993, 0.0191, 0.1553], ["W", 0.6995, 0.6867, 0.0822], ["Se", 0.367, 0.3533, 0.0109], ["Se", 0.3661, 0.3531, 0.1561], ["W", 0.8667, 0.0224, 0.0823], ["Se", 0.5324, 0.6862, 0.0106], ["Se", 0.5343, 0.6866, 0.1555], ["W", 0.6996, 0.1858, 0.0842], ["Se", 0.3669, 0.8539, 0.0106], ["Se", 0.3659, 0.8523, 0.1557], ["W", 0.8675, 0.5198, 0.0821], ["Se", 0.5343, 0.1869, 0.0126], ["Se", 0.5324, 0.1861, 0.1562], ["W", 0.0347, 0.8534, 0.0819], ["Se", 0.699, 0.5189, 0.0103], ["Se", 0.7019, 0.5203, 0.1536], ["W", 0.0335, 0.3535, 0.0832], ["Se", 0.6985, 0.02, 0.0107], ["Se", 0.6996, 0.0189, 0.1557], ["O", 0.1033, 0.4684, 0.6984], ["O", 0.6008, 0.3323, 0.7125], ["O", 0.1165, 0.4798, 0.5747], ["O", 0.5006, 0.1138, 0.3917], ["O", 0.4846, 0.6354, 0.3327], ["Ti", 0.0416, 0.9352, 0.5267], ["Y", 0.575, 0.8368, 0.3846], ["Ti", 0.7261, 0.4064, 0.3176], ["O", 0.822, 0.3974, 0.3837], ["Y", 0.0951, 0.0872, 0.6617], ["O", 0.6051, 0.4588, 0.2789], ["Ti", 0.8754, 0.3365, 0.8492], ["O", 0.9127, 0.2836, 0.4902], ["O", 0.7938, 0.0346, 0.3938], ["O", 0.9503, 0.296, 0.3174], ["Ti", 0.2937, 0.3523, 0.4615], ["O", 0.4699, 0.8726, 0.5867], ["O", 0.7162, 0.0068, 0.7763], ["Ti", 0.265, 0.6284, 0.7337], ["O", 0.6861, 0.8244, 0.4802], ["O", 0.4247, 0.4284, 0.7395], ["O", 0.2362, 0.6704, 0.4976], ["O", 0.6827, 0.5235, 0.3783], ["Ti", 0.3472, 0.25, 0.593], ["O", 0.7715, 0.3959, 0.6031], ["O", 0.4806, 0.1916, 0.5762], ["O", 0.0347, 0.8825, 0.7088], ["O", 0.4482, 0.7925, 0.7294], ["Y", 0.8573, 0.4252, 0.6877], ["O", 0.5214, 0.4238, 0.6188], ["O", 0.8547, 0.4357, 0.789], ["O", 0.361, 0.5138, 0.4313], ["O", 0.2677, 0.549, 0.8006], ["O", 0.9486, 0.2408, 0.8255], ["Ti", 0.7899, 0.1137, 0.3225], ["Ti", 0.1192, 0.7908, 0.6901], ["O", 0.7605, 0.0527, 0.5592], ["O", 0.7467, 0.789, 0.365], ["O", 0.5172, 0.9039, 0.4676], ["Ti", 0.5278, 0.7523, 0.6525], ["Ti", 0.6088, 0.8977, 0.5313], ["Ti", 0.2867, 0.284, 0.7824], ["O", 0.755, 0.5718, 0.7201], ["Ti", 0.0728, 0.4531, 0.4841], ["O", 0.369, 0.9792, 0.5159], ["O", 0.3365, 0.9263, 0.2989], ["O", 0.9701, 0.5299, 0.5006], ["O", 0.6473, 0.9358, 0.6659], ["O", 0.295, 0.224, 0.4115], ["Y", 0.4456, 0.1754, 0.4683], ["O", 0.8823, 0.7883, 0.4739], ["O", 0.0249, 0.6432, 0.3837], ["O", 0.8025, 0.6687, 0.824], ["O", 0.1835, 0.0898, 0.5682], ["O", 0.9099, 0.8608, 0.5834], ["O", 0.9689, 0.0429, 0.4882], ["O", 0.8891, 0.0144, 0.6965], ["Y", 0.0993, 0.6709, 0.5663], ["O", 0.6157, 0.68, 0.692], ["Ti", 0.7378, 0.5071, 0.7984], ["Ti", 0.8159, 0.091, 0.6435], ["O", 0.2348, 0.8636, 0.6273], ["O", 0.7016, 0.2311, 0.875], ["O", 0.9172, 0.9646, 0.8094], ["O", 0.6102, 0.7542, 0.581], ["Y", 0.8293, 0.5551, 0.4467], ["Ti", 0.7571, 0.7468, 0.5364], ["O", 0.1391, 0.1142, 0.2845], ["O", 0.1423, 0.318, 0.5024], ["Ti", 0.8662, 0.9217, 0.4203], ["O", 0.122, 0.1972, 0.7472], ["Y", 0.9553, 0.916, 0.2927], ["Ti", 0.4976, 0.0823, 0.3183], ["Ti", 0.6352, 0.6095, 0.3247], ["O", 0.3469, 0.7444, 0.3876], ["Ti", 0.9959, 0.4924, 0.3478], ["Ti", 0.2682, 0.2294, 0.3274], ["O", 0.1158, 0.4632, 0.4067], ["O", 0.6496, 0.3452, 0.4872], ["O", 0.0676, 0.7933, 0.2905], ["O", 0.3653, 0.1775, 0.7861], ["Ti", 0.2071, 0.7866, 0.3412], ["Ti", 0.9586, 0.178, 0.5261], ["O", 0.0018, 0.6382, 0.6554], ["O", 0.9918, 0.1917, 0.6089], ["O", 0.2348, 0.8822, 0.4088], ["O", 0.1884, 0.7303, 0.7474], ["Ti", 0.9128, 0.0941, 0.7761], ["O", 0.5969, 0.9877, 0.3197], ["Y", 0.8255, 0.7967, 0.7452], ["O", 0.0111, 0.4718, 0.8918], ["O", 0.1098, 0.8327, 0.5162], ["Ti", 0.2918, 0.5496, 0.3579], ["O", 0.4925, 0.0465, 0.6729], ["Ti", 0.5377, 0.2001, 0.8445], ["O", 0.8067, 0.2109, 0.6865], ["Ti", 0.6403, 0.3867, 0.5621], ["O", 0.0117, 0.9712, 0.3817], ["O", 0.3205, 0.1494, 0.6683], ["O", 0.2515, 0.3032, 0.8575], ["O", 0.3403, 0.6029, 0.6561], ["O", 0.4172, 0.2179, 0.2969], ["O", 0.3977, 0.3307, 0.5173], ["O", 0.6705, 0.2312, 0.2926], ["O", 0.5916, 0.3809, 0.8394], ["Ti", 0.1825, 0.4376, 0.6349], ["Ti", 0.4041, 0.989, 0.595], ["Ti", 0.3217, 0.8265, 0.459], ["O", 0.1808, 0.5986, 0.3119], ["O", 0.5298, 0.0937, 0.7793], ["O", 0.26, 0.3858, 0.3238], ["Ti", 0.5673, 0.4866, 0.6917], ["O", 0.7731, 0.7115, 0.2663], ["Ti", 0.5732, 0.9767, 0.7343], ["O", 0.4056, 0.1025, 0.8964], ["O", 0.8869, 0.5058, 0.2844], ["O", 0.2493, 0.3195, 0.6298], ["O", 0.847, 0.0333, 0.2776], ["Ti", 0.4575, 0.1653, 0.7169], ["O", 0.7193, 0.5766, 0.5372], ["H", 0.0302, 0.2932, 0.3053], ["H", 0.9946, 0.6994, 0.2877], ["H", 0.4899, 0.312, 0.2843], ["H", 0.7689, 0.6476, 0.2377], ["H", 0.0088, 0.5417, 0.9145], ["H", 0.3166, 0.0866, 0.8871], ["H", 0.2074, 0.5337, 0.8329], ["H", 0.1652, 0.2948, 0.8671]]}, "structure_after_r2scan": {"lattice_angstrom": [[11.424, 0.0, 0.0], [-5.712, 9.894, 0.0], [0.0, 0.0, 22.972]], "sites_fractional": [["W", 0.2243, 0.6781, 0.0825], ["Se", 0.8885, 0.3421, 0.0107], ["Se", 0.8911, 0.3456, 0.1559], ["W", 0.3902, 0.0112, 0.0829], ["Se", 0.058, 0.678, 0.0095], ["Se", 0.0576, 0.678, 0.155], ["W", 0.2233, 0.1783, 0.0826], ["Se", 0.8908, 0.8459, 0.0096], ["Se", 0.8938, 0.8489, 0.1534], ["W", 0.3907, 0.5115, 0.0828], ["Se", 0.0577, 0.1797, 0.0093], ["Se", 0.0567, 0.1793, 0.1553], ["W", 0.5567, 0.8445, 0.0824], ["Se", 0.2246, 0.5115, 0.0098], ["Se", 0.2241, 0.5118, 0.1557], ["W", 0.5561, 0.3442, 0.0832], ["Se", 0.2245, 0.0122, 0.01], ["Se", 0.2235, 0.0115, 0.1556], ["W", 0.7239, 0.6788, 0.0824], ["Se", 0.3907, 0.3448, 0.0101], ["Se", 0.3891, 0.3443, 0.1558], ["W", 0.8907, 0.0141, 0.0819], ["Se", 0.5572, 0.6779, 0.0097], ["Se", 0.5571, 0.6783, 0.1554], ["W", 0.7232, 0.1778, 0.0836], ["Se", 0.3905, 0.8453, 0.0097], ["Se", 0.3904, 0.8443, 0.1556], ["W", 0.8915, 0.5115, 0.0823], ["Se", 0.558, 0.1783, 0.0112], ["Se", 0.5558, 0.1773, 0.1561], ["W", 0.0587, 0.8453, 0.0819], ["Se", 0.7232, 0.5109, 0.0099], ["Se", 0.7253, 0.5113, 0.154], ["W", 0.0575, 0.3454, 0.0826], ["Se", 0.7228, 0.0123, 0.0096], ["Se", 0.7227, 0.0105, 0.1552], ["O", 0.0978, 0.4679, 0.7], ["O", 0.5963, 0.3316, 0.707], ["O", 0.1046, 0.4781, 0.5764], ["O", 0.4932, 0.1124, 0.3924], ["O", 0.4746, 0.6373, 0.3331], ["Ti", 0.0331, 0.9367, 0.5259], ["Y", 0.5671, 0.8402, 0.3847], ["Ti", 0.7177, 0.4107, 0.3175], ["O", 0.8146, 0.4002, 0.3842], ["Y", 0.0839, 0.0815, 0.6593], ["O", 0.5945, 0.4614, 0.2787], ["Ti", 0.8797, 0.3479, 0.8492], ["O", 0.9039, 0.285, 0.4905], ["O", 0.7841, 0.0363, 0.395], ["O", 0.9433, 0.2991, 0.3185], ["Ti", 0.2851, 0.3528, 0.4608], ["O", 0.46, 0.8728, 0.5872], ["O", 0.7102, 0.0055, 0.7757], ["Ti", 0.2583, 0.6292, 0.7344], ["O", 0.676, 0.8243, 0.481], ["O", 0.4127, 0.4265, 0.7362], ["O", 0.2241, 0.6665, 0.4991], ["O", 0.6793, 0.529, 0.3771], ["Ti", 0.3399, 0.2524, 0.5929], ["O", 0.7681, 0.3996, 0.6019], ["O", 0.4742, 0.1936, 0.576], ["O", 0.024, 0.8815, 0.7087], ["O", 0.4415, 0.7929, 0.7294], ["Y", 0.843, 0.4237, 0.689], ["O", 0.5142, 0.4254, 0.6186], ["O", 0.8578, 0.4471, 0.7892], ["O", 0.3545, 0.5158, 0.4329], ["O", 0.265, 0.5548, 0.8021], ["O", 0.9453, 0.2485, 0.8216], ["Ti", 0.7832, 0.1158, 0.3235], ["Ti", 0.1083, 0.7888, 0.6909], ["O", 0.7519, 0.0534, 0.5592], ["O", 0.7357, 0.7908, 0.3651], ["O", 0.5087, 0.9071, 0.4686], ["Ti", 0.5186, 0.7522, 0.653], ["Ti", 0.5996, 0.8983, 0.5316], ["Ti", 0.2784, 0.2814, 0.7802], ["O", 0.7467, 0.5736, 0.7243], ["Ti", 0.0675, 0.4564, 0.4842], ["O", 0.3565, 0.9777, 0.5173], ["O", 0.3302, 0.9263, 0.3016], ["O", 0.96, 0.5291, 0.5005], ["O", 0.6398, 0.9366, 0.666], ["O", 0.2877, 0.2232, 0.4114], ["Y", 0.4361, 0.1733, 0.4684], ["O", 0.8725, 0.7898, 0.4743], ["O", 0.0181, 0.6451, 0.3846], ["O", 0.8056, 0.686, 0.8259], ["O", 0.1759, 0.0899, 0.567], ["O", 0.9025, 0.8677, 0.5836], ["O", 0.9605, 0.0447, 0.4873], ["O", 0.8804, 0.0146, 0.6958], ["Y", 0.0836, 0.6657, 0.5674], ["O", 0.608, 0.6802, 0.6917], ["Ti", 0.745, 0.5227, 0.8024], ["Ti", 0.8076, 0.0918, 0.6429], ["O", 0.2226, 0.8603, 0.6279], ["O", 0.704, 0.249, 0.8729], ["O", 0.9163, 0.9734, 0.8089], ["O", 0.6011, 0.7551, 0.5813], ["Y", 0.8214, 0.5574, 0.4468], ["Ti", 0.7492, 0.7491, 0.5371], ["O", 0.1342, 0.1146, 0.2872], ["O", 0.134, 0.3197, 0.502], ["Ti", 0.8568, 0.9221, 0.4196], ["O", 0.1155, 0.1967, 0.744], ["Y", 0.9475, 0.9166, 0.292], ["Ti", 0.4916, 0.084, 0.3185], ["Ti", 0.6267, 0.6114, 0.3233], ["O", 0.3382, 0.7435, 0.3902], ["Ti", 0.9856, 0.4927, 0.3478], ["Ti", 0.2644, 0.2324, 0.3277], ["O", 0.1078, 0.4658, 0.4074], ["O", 0.6394, 0.3474, 0.487], ["O", 0.0613, 0.7963, 0.291], ["O", 0.3612, 0.1798, 0.784], ["Ti", 0.1982, 0.7861, 0.3421], ["Ti", 0.9501, 0.1796, 0.5256], ["O", 0.9896, 0.6353, 0.657], ["O", 0.9833, 0.1915, 0.6086], ["O", 0.2279, 0.8834, 0.4107], ["O", 0.18, 0.729, 0.747], ["Ti", 0.9079, 0.0992, 0.7744], ["O", 0.5913, 0.9898, 0.319], ["Y", 0.817, 0.8025, 0.7462], ["O", 0.0208, 0.4838, 0.889], ["O", 0.0957, 0.8284, 0.5175], ["Ti", 0.2855, 0.5518, 0.3576], ["O", 0.4838, 0.0448, 0.6728], ["Ti", 0.5393, 0.2133, 0.8425], ["O", 0.7979, 0.2109, 0.6866], ["Ti", 0.6334, 0.388, 0.5622], ["O", 0.0022, 0.9681, 0.3818], ["O", 0.3118, 0.1471, 0.667], ["O", 0.2483, 0.3053, 0.8552], ["O", 0.3319, 0.6041, 0.6561], ["O", 0.4121, 0.2165, 0.2975], ["O", 0.3874, 0.3298, 0.5171], ["O", 0.6646, 0.2354, 0.295], ["O", 0.5858, 0.3916, 0.8326], ["Ti", 0.1742, 0.4379, 0.636], ["Ti", 0.3927, 0.9878, 0.5957], ["Ti", 0.3113, 0.8239, 0.4598], ["O", 0.1748, 0.6023, 0.3129], ["O", 0.5282, 0.0997, 0.7784], ["O", 0.2496, 0.3859, 0.3259], ["Ti", 0.5601, 0.4868, 0.6924], ["O", 0.7654, 0.7139, 0.2663], ["Ti", 0.5671, 0.9778, 0.7347], ["O", 0.4122, 0.1254, 0.8968], ["O", 0.8799, 0.5091, 0.2851], ["O", 0.2401, 0.3189, 0.6294], ["O", 0.8426, 0.0368, 0.2793], ["Ti", 0.452, 0.1664, 0.7152], ["O", 0.7126, 0.5788, 0.538], ["H", 0.0222, 0.2957, 0.3053], ["H", 0.9902, 0.7025, 0.2848], ["H", 0.4814, 0.3083, 0.2827], ["H", 0.7608, 0.6525, 0.2362], ["H", 0.0235, 0.5415, 0.9205], ["H", 0.325, 0.1197, 0.8951], ["H", 0.2061, 0.543, 0.8348], ["H", 0.1674, 0.3071, 0.8662]]}, "definitions": "The barrier for holes is the channel's valence edge less the insulator's, and that for electrons is the insulator's conduction edge less the channel's. By our own rule, the glass's valence edge passes over one filled level for every 20 anions, which in oxides usually puts it 0.2 to 0.7 eV under the highest, and with nitrogen can put it further. Its conduction edge passes over up to as many empty levels that are spread over fewer than ten atoms.", "run_times": ["r²SCAN and HSE06 on the channel in our DFT code, 2 runs (3 to 12 atoms): 24 to 45 s each on 16 vCPUs (AMD EPYC, Intel Xeon).", "melt, quench and vibrations of the glass with PET-MAD, 6 runs (116 atoms): 1,840 to 1,941 s each on 4 vCPUs (AMD EPYC).", "r²SCAN relaxation of the glass in our DFT code, 6 runs (116 atoms): 172 to 366 s each on 16 vCPUs (AMD EPYC).", "levels of the glass in our DFT code, once with HSE06 and twice with dielectric-dependent PBE0, 6 runs (116 atoms): 298 to 775 s each on 16 vCPUs (AMD EPYC, Intel Xeon).", "melt and quench of the film with PET-MAD, 16 runs (128 atoms): 1,199 to 2,497 s each on 4 vCPUs (AMD EPYC, Intel Xeon).", "relaxation of the sheet on the film with PET-MAD and D3, 16 runs (164 atoms): 363 to 885 s each on 4 vCPUs (AMD EPYC, Intel Xeon).", "r²SCAN+rVV10 relaxation of the stack in our DFT code, 16 runs (164 atoms): 93 to 292 s each on 16 vCPUs (AMD EPYC, Intel Xeon)."]}